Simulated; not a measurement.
{"formula": "MgInAlTe4", "space_group": "I-4", "property": "point defect", "of": {"defect": "Be on Al's site"}, "method": {"name": "HSE06 supercell at one k-point, with the atoms held where r²SCAN+rVV10 left them after a search in PBEsol, and corrected for its size", "program": "VASP 6.6.1, with our DFT code for the band gap and the permittivities, and pydefect 0.10.1 for the correction"}, "notes": ["Charges from +1 to −1 were calculated, in a supercell of 56 atoms whose images lie 12.4 Å apart. There, at one mean-value k-point, away from Γ, VASP relaxed seven defect structures with PBEsol, and then, with r²SCAN+rVV10, the best at each charge that the defect held. A relaxation stops, often at its first step in the second functional, once it is predicted to gain under 4 meV more in the first or 8 meV in the second, and that gain is counted. One that runs out of steps may have up to 50 meV left. The size correction (after Kumagai and Oba) uses a static permittivity of 9.2 to 10.1 by axis.", "Only the nearest neighbours are listed, so longer bonds may be left out.", "The remaining notes are on the crystal's structure and ground state.", "The gap in r²SCAN+rVV10 is typically 20 to 30% too narrow, by our tests.", "With spin–orbit coupling a gap in r²SCAN+rVV10 is usually too narrow, so it needn't be nearer the real one than the gap without."], "caution": "Some of these results are doubtful; see the notes after them.", "structure": {"cell": {"a": 6.198, "c": 12.212}, "sites": [["Mg", "2a", 0, 0, 0], ["In", "2c", 0, 0.5, 0.25], ["Al", "2b", 0, 0, 0.5], ["Te", "8g", 0.2144, 0.2608, 0.6303]], "relaxed_in": "r²SCAN+rVV10", "starting_structure": "a calculated one, made by putting other elements into a structure from the Materials Project or the Crystallography Open Database and relaxing it with the learned potential PET-OMat"}, "values": {"host_band_gap_eV": 2.18, "stable_charges": [0, -1], "transition_levels": [{"charges": "0/-1", "above_valence_band_eV": null, "below_conduction_band_eV": null}]}, "ground_state": {"method": "r²SCAN+rVV10", "program": "our DFT code", "energy_above_hull_meV_per_atom": 0, "magnetic_order": "none"}, "notes_on_the_results": {"notes": ["VASP then ran HSE06 on two of the defect's structures and on the perfect cell, with the atoms held. Those are the states that were stable in r²SCAN or might become so, and the hybrid hasn't tested any other charge. The valence-band top is the perfect cell's highest level, moved by r²SCAN's step from its k-point to the true top, and the gap of 2.2 eV is HSE06's by our DFT code. These values leave out spin–orbit coupling, which narrows the ground state's gap by 0.24 eV.", "A carrier is widely spread in the hybrid. In so small a cell its exchange with itself and the size correction then make its level too deep, so that isn't settled. In our tests such acceptors came out 0.15 to 0.35 eV deeper than measured.", "As the Fermi level rises through the gap, the defect's charge goes from 0 to −1. (0/−1) isn't settled, and came out 0.23 eV above the valence-band top and 1.96 eV below the conduction-band bottom. No positive state was found to be stable in the gap.", "Counting from the valence-band top, the study from r²SCAN+rVV10's energies, in the same gap, has (0/−1) shallow, about 0.11 eV from the valence-band top by a hydrogen-like model.", "At a charge of −1, it has 4 Te at 2.45 Å, where Al had 4 Te at 2.63 Å. At a charge of 0, with one unpaired electron and 31% of the atoms' spin on three Te, it has 4 Te at 2.45 Å, where Al had 4 Te at 2.63 Å.", "At a charge of 0 a carrier has a wide orbital, which in so small a cell gains up to 0.07 eV too much by exchange with itself, so it may be bound that much less."], "on_the_method": {"known_error": "Only two deep acceptors' levels were checked, which were 0.06 and 0.13 eV deeper than measured."}}, "run_times": {"this_property": ["Our DFT code, r²SCAN single point, 2 runs (7 atoms): 9 s (36 k-points) and 17 s (200 k-points) on 4 vCPUs (AMD EPYC).", "Our DFT code, r²SCAN single point with band energies, 2 runs (7 atoms, 36 k-points): 12 s (bands at 27 k-points) and 20 s (bands at 62 k-points) on 4 vCPUs (AMD EPYC).", "Our DFT code, HSE06 single point with band energies (7 atoms, 4×4×4 k-mesh, bands at 2 k-points): 43 s on 16 vCPUs (AMD EPYC).", "Our DFT code, r²SCAN single point with band energies (7 atoms, 75 k-points, bands at 4 k-points): 11 s on 4 vCPUs (Intel Xeon 6975P-C).", "Our DFT code, r²SCAN DFPT Γ-point phonons, permittivity and Born charges with their ground state (7 atoms, 75 k-points, 7×7×7 k-mesh for the density and further k-points of its own for the field's response): 2.9 min on 4 vCPUs (AMD EPYC).", "pydefect, finite-size charge corrections, 7 runs: 2 to 3 s each on 4 vCPUs (AMD EPYC), summing to 20 s.", "Its runs, timed or not, include those on the perfect crystal, and the semilocal search for the defect's structures."]}}